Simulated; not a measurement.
{"formula": "La6RuPt3", "space_group": "P2_1/c", "property": "electric field gradients and quadrupole couplings", "method": {"name": "r²SCAN", "program": "dft", "known_error": "These runs use's own PAW data, which differ from the ground state's."}, "notes": ["The gradients are for atoms at rest. Vzz is the tensor's principal value of largest size. A coupling is the size of eQVzz/h, for the isotope's tabulated quadrupole moment Q (Stone, IAEA, INDC(NDS)-0833, 2021). A site's number counts its element's sites in the structure's order.", "Spin–orbit coupling is left out, which can move the gradients at and beside Pt. In our tests it moved some heavy elements' by next to nothing, and Bi's in Bi₂Se₃ by over half.", "At La1, La2, La3 and Ru, a coarser mesh of k-points may change the gradient by up to a quarter, or by 0.04 × 10²¹ V/m² where it is small."], "caution": "Some of these results are doubtful; see the notes after them.", "structure": {"cell": {"a": 7.116, "b": 7.738, "c": 12.838, "beta": 122.75}, "sites": [["La", "4e", 0.0838, 0.0671, 0.244], ["La", "4e", 0.2554, 0.6885, 0.0817], ["La", "4e", 0.3862, 0.177, 0.0748], ["Ru", "2a", 0, 0, 0], ["Pt", "2d", 0.5, 0, 0.5], ["Pt", "4e", 0.3004, 0.101, 0.7551]], "relaxed_in": "r²SCAN", "starting_structure": "a calculated one from the Alexandria database"}, "values": {"sites": {"La1": {"Vzz_1e21_V_per_m2": 7.48, "asymmetry": 0.68, "isotope": "139La", "quadrupole_coupling_size_MHz": 37.2, "highest_NQR_line_MHz": 7.59}, "La2": {"Vzz_1e21_V_per_m2": 4.16, "asymmetry": 0.37, "isotope": "139La", "quadrupole_coupling_size_MHz": 20.7, "highest_NQR_line_MHz": 4.38}, "La3": {"Vzz_1e21_V_per_m2": -4.81, "asymmetry": 0.92, "isotope": "139La", "quadrupole_coupling_size_MHz": 24.0, "highest_NQR_line_MHz": 4.67}, "Ru": {"Vzz_1e21_V_per_m2": 3.71, "asymmetry": 0.55, "isotope": "101Ru", "quadrupole_coupling_size_MHz": 41.3, "highest_NQR_line_MHz": 11.8}, "Pt1": {"Vzz_1e21_V_per_m2": -16.3, "asymmetry": 0.81, "Vzz_axis": "at 80° to its shortest bond (to La)"}, "Pt2": {"Vzz_1e21_V_per_m2": -14.0, "asymmetry": 1.0}}}, "ground_state": {"method": "r²SCAN", "program": "dft", "energy_above_hull_meV_per_atom": 37, "magnetic_order": "none"}, "notes_on_the_results": {"notes": ["By Löwdin's projections in the DFT code, Pt1's d orbitals hold 8.98 electrons, and dxy + dx²−y² − (dxz + dyz)/2 − dz² is −0.02, with z along the axis of Vzz; Pt2's d orbitals hold 9.03 electrons, and dxy + dx²−y² − (dxz + dyz)/2 − dz² is −0.05, with z along the axis of Vzz. These counts move charge from anions to cations, so they compare only between sites with like neighbours, and to about 0.03 electron. A positive imbalance makes Vzz more positive, but uneven p orbitals, which aren't counted, often outweigh it.", "The gradient at Pt1 and Pt2 is what is left of large parts that cancel.", "We haven't compared a gradient at Pt1 and Pt2 with measurement, so the known error doesn't cover it.", "Where the asymmetry is near 1, Vzz's sign and axis say little."]}, "run_times": {"this_property": ["r²SCAN single point with electric field gradients (20 atoms, 336 k-points): 2.1 min on 16 vCPUs (Intel Xeon).", "r²SCAN single point with electric field gradients on a coarser k-mesh as a check (20 atoms, 168 k-points): 84 s on 4 vCPUs (Intel Xeon).", "r²SCAN single point (20 atoms, 168 k-points): 31 s on 16 vCPUs (AMD EPYC).", "Together these used 47 vCPU-minutes."]}}